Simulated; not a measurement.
{"fragment": "O", "formula": "O", "covered_by": "O*, 14 in the cell, or 7.9 a nm²", "face": "Rh(211)", "about": "Part of a network of reactions for the thermal atomic layer deposition of Rh on itself. The slab was cut from the crystal at rev-vdW-DF2's lattice (a = 3.811 Å), and is 8.4 Å thick, with its lowest 50% of atoms held. It has (111) terraces three atoms wide, between (100) steps. In rev-vdW-DF2's tests of this slab with Cl, CO and an adatom, a finer k-mesh than the energies' moved an energy of adsorption by up to 0.02 eV (1.3%), a wider cell (where the site was the same) by 0.006 eV (0.4%), and more held layers by 0.03 eV (1.7%), where the percentages are of those energies' mean size. The clean slab has no moment in rev-vdW-DF2, but r²SCAN+rVV10 has a magnetic state that is 2 meV an atom lower, which isn't used.", "method": "Plane-wave PAW DFT in our DFT code. rev-vdW-DF2 made the structures and vibrations, from starts that learned potentials proposed, and r²SCAN+rVV10, optB88-vdW and RPBE are single points on those structures. optB88-vdW is close kin to rev-vdW-DF2, so their agreement shows little. RPBE has no dispersion, so it binds large fragments too weakly, to the slab and to each other. A star marks what is adsorbed. Energies are electronic, with no zero-point energy unless they say so. PET-MAD ran with D3 dispersion. The slab is Rh120, with its lowest 60 atoms held, in a cell of 1.78 nm² by 22.5 Å, with a dipole correction. Its k-mesh is 2×2 shifted for structures and 2×2 shifted for energies, which are extrapolated from a Gaussian smearing of 0.2 eV. Each energy had a search for lower electronic states. rev-vdW-DF2's also tested for a magnet, and the other methods have spin only where it found one. In a bond or a structure the slab's atoms are marked (s) and the layer's (l), and z is from the slab's highest atom under the layer alone. Atoms count as bonded within 1.22 times the sum of their covalent radii plus 0.1 Å, and hollows of different stacking aren't told apart. Wavenumbers are with the slab held still, so by the reduced mass the stretch of a bond to one of its atoms is too low, by up to about half where that atom is much the lighter. The layer is held still too, so the stretch of a heavy atom's bond to one of its light atoms can be several times too low. The layer's copies are spectators, and whatever the equation names is added to them. Every structure has that same count, which stay whole on the slab but are arranged anew, and its energy is taken against the layer alone, as its own search arranged it, which needn't be the lowest way. What is added can squeeze the spectators into the rest of a small cell, which can cost more than on a wide face at this coverage. Only a metal atom that is added, bare or in a complex, may bond to spectators, and not if one of its ligands is their like. Any other bond to one counts as another species, and so as another step. Whether such a layer would form, or last at a process's temperature, isn't tested here.", "the_layer_alone_in_rev-vdW-DF2": {"copies_by_their_bonds": {"O to 3 Rh": 13, "O to 2 Rh": 1}}, "known_errors": ["Against 9 binding energies of H, O and small molecules on Ru, Rh and Ir, derived from measurements, the mean absolute error was 0.33 eV (29% of the mean size) in rev-vdW-DF2, 0.49 (43%) in r²SCAN+rVV10, 0.33 (29%) in optB88-vdW and 0.29 (25%) in RPBE. In rev-vdW-DF2, all of them were too strong. RPBE's error is mostly that of NH₃ and two alkanes, which it binds too weakly or not at all. In rev-vdW-DF2, 7 differences between them of over 0.2 eV (0.61 on average) were 25% off, and 100% had the right sign. So rev-vdW-DF2 missed our pass mark (0.2 eV and 25%, with differences under 50% off and 85% right in sign). Trends between faces are barely tested. No measured case had a halogen, a precursor or a large ligand, or was on Mo or a compound.", "That check is of clean faces. Among spectators only two values were checked, water's binding among O on Ru and CO's barrier to burning among O on Rh (with 0.44 of a layer, against the measured 0.5), and the mean absolute error was 0.18 eV (20% of the mean size) in rev-vdW-DF2, 0.33 (37%) in r²SCAN+rVV10, 0.18 (21%) in optB88-vdW and 0.27 (30%) in RPBE. These are too few for a pass.", "A lower arrangement may exist. A fragment that is no step's reactant has seldom had such a start.", "Of 161 random states and tops on covered faces, a search twice as long from another seed found one lower by over 0.1 eV for 29 (18%), by 1.12 eV at most, and only a higher one for 25. It found one for 1 of the 2 that had none.", "In 14 random cases with no spin in the narrower cells, VASP's r²SCAN+rVV10 gave the saddles' heights over their two ends within 0.008 eV of this program's on average (1.0% of their mean size), and 0.04 eV at worst."], "search": "The learned potential PET-MAD relaxed 122 starts, and then 64 changes to the lowest. Some were set aside, as it bonded to a spectator (3 starts). Another learned potential relaxed the lowest again. DFT relaxed 5 of the proposed structures.", "reaction": "H2O(g) → O* + H2(g)", "its_energy_eV": {"covered": {"rev-vdW-DF2": 0.97, "r²SCAN+rVV10": 0.94, "optB88-vdW": 0.87, "RPBE": 1.42, "range": "0.55 eV, 52% of their mean size (0.10 eV without RPBE)", "signs": "agree"}, "clean": {"rev-vdW-DF2": 0.09, "r²SCAN+rVV10": 0.11, "optB88-vdW": 0.03, "RPBE": 0.37}}, "rise_from_the_clean_face_eV": {"rev-vdW-DF2": 0.88, "r²SCAN+rVV10": 0.83, "optB88-vdW": 0.83, "RPBE": 1.05, "range": "0.22 eV, 25% of their mean size (0.05 eV without RPBE)", "signs": "agree"}, "in_rev-vdW-DF2": {"bonded": "O to 3 Rh", "bonded_on_the_clean_face": "O to 2 Rh", "bonds_to_the_slab_Å": {"O1–Rh(s)": [1.97, 1.99, 2.01]}, "bader_charge_e": -0.72, "work_function_eV": {"the_layer_alone": 5.82, "with_it": 5.81}, "wavenumbers_cm-1": "360 379 504", "to_the_nearest_spectators_Å": ["O1–O(l) 3.18", "O1–O(l) 3.53", "O1–O(l) 3.72"], "structure_Å": "O1 0.00 0.00 0.52; Rh(s) -0.65 1.27 -0.89; Rh(s) 0.00 -1.32 -0.97; Rh(s) 1.78 0.59 -0.09; O(l) -2.08 2.36 -0.01; O(l) 3.48 -0.35 0.10; O(l) -2.64 -2.59 0.18"}, "notes": ["Some of the clean face's values are from a cell of another width."], "run_times": ["a search for a fragment's layers with the learned potential PET-MAD (160 atoms): 5,590 s on 16 vCPUs (Intel Xeon).", "anneals by molecular dynamics, and relaxations with a learned potential, and not DFT (134 atoms): 45 s on one shared H100.", "relaxations with a learned potential, and not DFT, 2 runs (134 to 135 atoms): 1 to 2 s each on one shared H100.", "rev-vdW-DF2 relaxation of a slab in our DFT code, 10 runs (134 to 135 atoms): 170 to 1,100 s each on 16 vCPUs (AMD EPYC, Intel Xeon).", "rev-vdW-DF2 single point on a slab in our DFT code, with a search for lower electronic states, 3 runs (134 to 135 atoms): 142 to 600 s each on 16 vCPUs (AMD EPYC, Intel Xeon).", "a search for a fragment's poses with the learned potential PET-MAD (121 atoms): 64 s on 16 vCPUs (Intel Xeon).", "a search for a fragment's poses among spectators with the learned potential PET-MAD (135 atoms): 634 s on 16 vCPUs (Intel Xeon).", "r²SCAN+rVV10 single point on a slab in our DFT code, with a search for lower electronic states, 2 runs (134 to 135 atoms): 227 to 245 s each on 16 vCPUs (AMD EPYC).", "optB88-vdW single point on a slab in our DFT code, with a search for lower electronic states, 2 runs (134 to 135 atoms): 78 to 80 s each on 16 vCPUs (AMD EPYC, Intel Xeon).", "RPBE single point on a slab in our DFT code, with a search for lower electronic states, 2 runs (134 to 135 atoms): 87 to 91 s each on 16 vCPUs (Intel Xeon).", "rev-vdW-DF2 force constants of an adsorbate by finite differences in our DFT code (135 atoms): 491 s on 16 vCPUs (Intel Xeon)."]}